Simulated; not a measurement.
{"formula": "CoFe2O4", "space_group": "Imma", "property": "a first look at the mean thermal expansion and, from orthorhombic up, each axis's", "method": {"name": "quasi-harmonic phonons in a learned potential, starting from the crystal as relaxed in r²SCAN+U (U = 2.3 eV on Co and 2.5 eV on Fe)", "program": "the learned potential PET-OMat", "settings": {"potential": "PET-OMat"}, "run_in": "PET-OMat", "by_quantity": ["bulk modulus: PET-OMat, Reuss's bound at 300 K, on a structure that the potential relaxed and DFT didn't", "Grüneisen parameter: PET-OMat, quasi-harmonic to first order, on a structure that the potential relaxed and DFT didn't, at 300 K", "heat capacity: PET-OMat, quasi-harmonic to first order, at constant pressure, on a structure that the potential relaxed and DFT didn't, at 300 K", "linear thermal expansion: PET-OMat, quasi-harmonic to first order, on a structure that the potential relaxed and DFT didn't, at 300 K; a mean over directions"], "in_general": "The potential, not DFT, relaxes the crystal, whose phonons are calculated with it pulled and pushed. Grüneisen's relation gives the expansion, at the volume of 0 K. A potential's phonons can change erratically with strain. Which axis expands most is often wrong. The potential gives the forces and stresses. Our own scripts relax the crystal and take its compliance and force constants by finite differences, phonopy interpolates those, and the scripts sum over the modes.", "caveats": ["This first-order formula was chosen here over the full quasi-harmonic one because it matched measured expansions better, and this crystal may have been among those compared.", "The real crystal is a cubic spinel that is mostly inverse, with Co and Fe mixed on the octahedral sites. This is an ordered model of the wholly inverse one, in Imma, whose a and b axes lie at 45° to the cube's."]}, "caution": "Some of these results are doubtful; see the notes after them.", "values": {"mean_linear_thermal_expansion_at_300_K_by_a_learned_potential_in_10⁻⁶/K": 12.4, "mean_linear_thermal_expansion_from_300_to_1000_K_by_a_learned_potential_in_10⁻⁶/K": null, "mean_Grüneisen_parameter_at_300_K_by_a_learned_potential": 2.0, "thermal_pressure_coefficient_at_300_K_by_a_learned_potential_in_MPa/K": 5.93, "Reuss_bulk_modulus_at_300_K_by_a_learned_potential_in_GPa": "154.7 (and 163.1 at 0 K without vibrations)", "heat_capacity_at_constant_pressure_at_300_K_by_a_learned_potential_in_J/(K·mol_of_atoms)": 20.5, "thermal_expansion_along_a_at_300_K_by_a_learned_potential_in_10⁻⁶/K": 24.4, "thermal_expansion_along_b_at_300_K_by_a_learned_potential_in_10⁻⁶/K": -14.6, "thermal_expansion_along_c_at_300_K_by_a_learned_potential_in_10⁻⁶/K": 27.3}, "structure": {"cell": {"a": 5.953, "b": 5.903, "c": 8.431}, "sites": [["Co", "4a", 0, 0, 0], ["Fe", "4c", 0.25, 0.25, 0.25], ["Fe", "4e", 0, 0.25, 0.6197], ["O", "8h", 0, 0.0147, 0.2503], ["O", "8i", 0.2435, 0.25, 0.0112]], "relaxed_in": "r²SCAN+U (U = 2.3 eV on Co and 2.5 eV on Fe)", "starting_structure": "a guess, made by putting its elements into the structure of NiFe2O4 from the Materials Project"}, "notes_on_the_results": {"notes": ["Thermal expansion, quasi-harmonic to first order, in the learned potential PET-OMat, which learned PBE. The potential itself relaxed the crystal, to 11.09 Å³ per atom, and every value here is for that structure, which DFT didn't relax. The phonons are on a dense mesh, with the crystal pulled and pushed a little. The axes are those of its cell in Imma, with a = 6.05, b = 6.01 and c = 8.54 Å. The values along them are very unsure: the length of our pulls alone can part two equivalent directions by 10 × 10⁻⁶/K, as it did when hcp Zr was treated as orthorhombic. It leaves out electrons, spins, defects, melting and other changes of phase, and any anharmonicity beyond the modes' shift with strain. PET-OMat learned the oxides and fluorides of Co and Fe with a Hubbard U. PET-OMat takes no spins as input, and learned mostly from parallel ones.", "At 300 K the mean linear coefficient is 12.4 × 10⁻⁶/K: 24.4 along a, −14.6 along b and 27.3 along c. The mean coefficient is 5.0 at 100 K, 10.1 at 200 K, 13.5 at 400 K, 14.1 at 500 K and 14.6 at 700 K. By 1000 K its length along an axis has changed by over 1.7%, beyond which this first-order theory isn't trusted. At face value, and if the crystal stays solid, it gives an average of 14.3 from 300 to 1000 K, which isn't counted as a result. The modes and the stiffness are kept as at 0 K, so a real crystal's coefficient usually rises further when hot.", "At 300 K the coefficient is the mean Grüneisen parameter, 2.00, times the heat capacity, 2.97 J/(K cm³), over three times the bulk modulus, 159.8 GPa by Reuss's bound, all at the volume that zero-point motion gives at 0 K. The first two multiply to the thermal pressure coefficient, by which the pressure rises at fixed volume: 5.93 MPa/K.", "The lowest third of the modes, at 165 cm⁻¹ on average and with 53% of their kinetic energy on Fe, have a Grüneisen parameter of 2.26, and add 5.5 × 10⁻⁶/K to the mean coefficient. For the middle third (317 cm⁻¹, 67% on O) those are 1.86 and 4.0, and for the highest (499 cm⁻¹, 90% on O) 1.79 and 2.9.", "If the cell were held, the thermal pressure would grow by 7.65 along a, 2.71 along b and 6.89 along c, in MPa/K. The compliances that turn that into strain, at the volume of 0 K, are S₁₁ = 5.60, S₂₂ = 6.36, S₃₃ = 7.80, S₁₂ = −1.10, S₁₃ = −2.24 and S₂₃ = −3.41 per TPa.", "Zero-point motion changes the static crystal's volume by +1.02%, and warming to 300 K by a further +0.63%. That takes the bulk modulus from the static crystal's 163.1 GPa to 154.7. The heat capacity at 300 K is 20.0 J/(K·mol of atoms) at constant volume, and 20.5 at constant pressure."], "on_the_method": {"caveats": ["The phonons are on a dense mesh, with the crystal pulled and pushed a little. The axes are those of its cell in Imma, with a = 6.05, b = 6.01 and c = 8.54 Å. The values along them are very unsure: the length of our pulls alone can part two equivalent directions by 10 × 10⁻⁶/K, as it did when hcp Zr was treated as orthorhombic. It leaves out electrons, spins, defects, melting and other changes of phase, and any anharmonicity beyond the modes' shift with strain."]}}, "run_times": {"this_calculation": ["The learned potential PET-OMat, relaxation (14 atoms): 11 s on 4 vCPUs (Intel Xeon).", "The learned potential PET-OMat, relaxation, and quasi-harmonic phonons in supercells (14-atom unit cell): 2.5 min on 4 vCPUs (Intel Xeon).", "Together these used 11 vCPU-minutes."]}}